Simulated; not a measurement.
{"property": "migration barrier of a dopant or an impurity", "host": "Al2O3", "host_structure": "corundum", "guest": "Be", "defect": "interstitial Be", "charge": 2, "unpaired_electrons": 0, "choice_of_charge": "Only this charge was tried. It needn't be the stable one at a given Fermi level.", "definition": "The highest point of the lowest path that was found on which the guest can travel without end in at least one direction, counted from the defect's lowest form (a form is a relaxed local minimum), at a fixed charge and spin. As for diffusion in equilibrium, the path needn't pass through that form, though a guest that starts there has to get out of it first. The guest may take a host atom's site while that atom stays beside it (within 3.3 Å for the lowest form, unless the path has a lower one, and about 4.7 Å on the way, or 0.3 Å more in the larger cell). It leaves out the energy to form the defect, and any trapping at others.", "method": "Plane-wave PAW DFT in our DFT code, on the host's r²SCAN lattice, with the supercell fixed and all atoms free. Forms were relaxed from many starts and joined by climbing-image elastic bands, in r²SCAN at 420 eV, in 80 sites with one mean-value k-point. The search then went on from its low forms and hops in 270 sites with the Γ point. In all it took 132 relaxations and 93 bands in r²SCAN. r²SCAN's barrier is from single points on the deciding structures, at 520 eV with one mean-value k-point. HSE06's adds to each of those the change from r²SCAN to HSE06 in the 80-site cell, where both relaxed the forms and the bands. HSE06 had no search of its own. The barrier has no spin polarisation. Single points at 420 eV, with the searches' k-points, then tested the lowest form and the highest saddle against r²SCAN's triplet and, if that lay under 2.5 eV above, against a start with opposite spins. Warnings about magnetism can come from those. A charged cell has a uniform background, and no correction, which would nearly cancel in a barrier. There is no zero-point, thermal, spin–orbit or added dispersion term.", "known_errors": "Against measured barriers of interstitials, r²SCAN missed 13 in covalent semiconductors, mostly silicon, by 0.11 eV on average (at worst 0.75 too low); 5 of H, Li and He in TiO₂, SnO₂ and In₂O₃ by 0.42 eV on average (at worst 1.15 too low); and 10 loosely measured ones, most in nitrides, by 0.43 eV on average (at worst 1.15 too low). HSE06 did about as well. None was of a halogen or in HfO₂, ZrO₂ or Al₂O₃, and a measured barrier can include trapping or be along a harder direction. The search can miss a lower form or path. A second one, with other random starts and twice the effort, moved 3 of 97 barriers by over 0.1 eV. VASP, on the same structures, came within 0.02 eV of 18 r²SCAN barriers of closed-shell defects in hosts with a gap, on average, and 0.11 at worst.", "migration_barrier_eV": {"r2SCAN": 1.72, "HSE06": 1.68}, "r2SCAN_barrier_is_for_travel": "in all three dimensions", "directions": {"about": "These are r²SCAN's as relaxed, and those by extent count from form A. Directions and planes are in the conventional cell, and stand for their equivalents, which together may span more dimensions than one path does. All but the lowest had a lighter search, and so are upper bounds.", "r2SCAN_barriers_by_extent_of_travel_eV": {"in all three dimensions": 1.72}}, "path": {"about": "Structures and energies here are r²SCAN's as relaxed, before the final single points, and energies count from form A. A letter stands for all of a form's copies by symmetry, and a hop may be taken either way. Up to five of the lowest forms are listed, with those on the path. Other atoms than those named may lie well off their sites.", "forms": {"A": {"r2SCAN_energy_eV": 0.0, "is": "Be between the sites. Nearest to the guest are 6 O at 1.83 to 1.84 Å and 2 Al at 2.20 Å."}, "B": {"r2SCAN_energy_eV": 0.44, "is": "Be 0.7 Å from a site of Al, with a displaced Al atom 2.4 Å from it. Nearest to the guest are 3 O at 1.61 Å."}, "C": {"r2SCAN_energy_eV": 0.69, "is": "Be between the sites, with a displaced Al atom 2.9 Å from it. Nearest to the guest are 3 O at 1.52 Å."}, "D": {"r2SCAN_energy_eV": 1.42, "is": "Be between the sites, with a displaced Al atom 2.7 Å from it. Nearest to the guest are 4 O at 1.52 to 1.78 Å."}, "E": {"r2SCAN_energy_eV": 1.5, "is": "Be between the sites. Nearest to the guest are 3 O at 1.54 to 1.70 Å and 1 O at 1.96 Å."}}, "hops": [{"hop": 1, "between": ["A", "A"], "largest_moves": "Be by 3.5 Å", "r2SCAN_energies_along_it_eV": [0.0, 0.13, 0.75, 1.14, 1.72, 1.14, 0.76, 0.13, 0.0], "is_the_highest": true}], "a_sequence_of_hops_that_repeats": [1], "at_the_highest_saddle": "Nearest to the guest are 3 O at 1.53 Å and 2 Al at 2.10 Å."}, "r2SCAN_as_relaxed_by_sites_in_the_supercell_eV": {"80": 1.69, "270": 1.72, "80, for the larger cell's form and saddle": 1.69}, "structures": {"about": "The cells are the host's r²SCAN ones. The atoms are those within 4.5 Å of the guest, in Å from it, as r²SCAN relaxed them. The saddle needn't lie beside the lowest form.", "space_group": "R-3c (167)", "conventional_cell_ang": [[4.759, 0.0, 0.0], [-2.379, 4.121, 0.0], [0.0, 0.0, 12.995]], "supercell_ang": [[-7.138, -12.364, 0.0], [-7.138, 12.364, 0.0], [0.0, -8.242, -12.995]], "lowest_form": ["Be 0.00 0.00 0.00", "O -0.81 1.27 1.04", "O 0.70 1.34 -1.03", "O -1.51 -0.07 -1.03", "O 0.82 -1.28 -1.03", "O -0.70 -1.35 1.04", "O 1.52 0.06 1.04", "Al 0.00 -0.01 -2.20", "Al 0.00 -0.01 2.20", "Al -2.40 1.40 -0.25", "Al 0.01 2.78 0.25", "Al -2.41 -1.39 0.25", "Al 2.42 1.38 -0.25", "Al -0.01 -2.79 -0.25", "Al 2.41 -1.40 0.25", "O -1.44 2.73 -1.08", "O -3.09 0.12 1.08", "O 1.65 2.61 1.08", "O -1.65 -2.62 -1.08", "O 3.09 -0.13 -1.08", "O 1.44 -2.74 1.08", "O -0.71 1.28 -3.30", "O -1.47 0.02 3.30", "O -0.75 -1.27 -3.30", "O 0.76 1.26 3.30", "O 1.47 -0.03 -3.30", "O 0.72 -1.29 3.30", "Al -0.02 2.77 -2.43", "Al -2.41 1.36 2.44", "Al -2.39 -1.41 -2.43", "Al 2.40 1.40 2.44", "Al 2.42 -1.38 -2.43", "Al 0.02 -2.78 2.44", "O -3.07 2.61 1.08", "O 0.73 3.96 -1.08", "O -3.80 -1.36 -1.08", "O 3.81 1.35 1.08", "O -0.73 -3.98 1.08", "O 3.08 -2.62 -1.08", "O -4.02 1.48 -1.08", "O -0.73 4.22 1.09", "O 3.30 2.74 -1.08", "O -3.29 -2.75 1.09", "O 0.73 -4.23 -1.08", "O 4.03 -1.49 1.08"], "highest_saddle": ["Be 0.00 0.00 0.00", "O -0.76 -1.32 0.00", "O 1.52 0.10 -0.05", "O -0.67 1.37 0.05", "Al 0.99 -1.53 -1.03", "Al -1.82 0.10 1.03", "O -0.09 0.09 2.10", "O 0.12 -0.03 -2.10", "Al 0.87 1.57 1.45", "Al 0.92 1.53 -1.45", "O 1.54 2.66 0.00", "O 1.79 -2.74 -0.02", "O -3.26 0.18 0.02", "Al 3.24 0.05 0.86", "Al -1.58 2.83 -0.86", "Al 0.84 -1.30 3.01", "Al -1.55 0.08 -3.01", "Al -1.55 -2.71 1.35", "Al -1.57 -2.69 -1.35", "O -2.29 -1.21 2.20", "O 0.10 -2.59 -2.20", "O 2.48 -1.19 2.14", "O -2.27 1.55 -2.14", "O 2.34 -1.36 -2.22", "O -2.35 1.35 2.22", "O 0.10 -2.77 2.15", "O -2.45 -1.29 -2.15", "O 2.49 1.33 2.16", "O -0.09 2.83 -2.16", "O 0.07 2.96 2.19", "O 2.53 1.54 -2.19", "Al -1.57 0.07 3.59", "Al 0.85 -1.32 -3.59", "O -0.81 -3.90 -0.01", "O -2.97 -2.65 0.01", "O 3.94 -1.43 -0.02", "O -3.21 2.70 0.02", "Al 0.84 -4.07 0.85", "Al -3.95 -1.31 -0.85", "O 4.11 1.43 0.00", "O -0.82 4.28 0.00", "Al 3.25 2.83 -0.84", "Al 0.83 4.23 0.84", "Al 3.23 -2.69 1.32", "Al -3.95 1.45 -1.32", "Al -1.58 2.85 3.04", "Al 3.26 0.05 -3.05", "Al 3.30 -2.74 -1.34", "Al -4.02 1.49 1.34"]}, "warnings_in_any_run_including_those_set_aside": {"cutoff_below_recommended": "The cutoff of 420 eV is below the recommended 500 eV.", "neb_end_point": "The first end point is at least 0.252 eV higher than another geometry on the same side of the energy maximum, so the barrier from this end point is underestimated.", "lost_moment": "An atom or the cell lost its initial magnetic moment."}, "run_times": ["a first look at one charge, with several r²SCAN relaxations side by side, in our DFT code (81 atoms): 96 s on 16 vCPUs (AMD EPYC).", "a stretch of the search, which is many r²SCAN relaxations and elastic bands, in our DFT code, 2 runs (81 to 271 atoms): 3,001 to 3,410 s each on 16 vCPUs (AMD EPYC).", "r²SCAN single point, in our DFT code, 2 runs (81 atoms): 10 to 11 s each on 16 vCPUs (AMD EPYC).", "r²SCAN single point, at the higher cutoff and on the finer mesh, in our DFT code, 4 runs (271 atoms): 35 to 52 s each on 16 vCPUs (AMD EPYC).", "relaxations in r²SCAN and then in HSE06, in our DFT code (81 atoms): 34 s on 16 vCPUs (AMD EPYC).", "elastic bands in r²SCAN and then in HSE06, with their ends' relaxations, in our DFT code, 3 runs (81 atoms): 176 to 208 s each on 16 vCPUs (AMD EPYC).", "HSE06 single point, in our DFT code (81 atoms): 23 s on 16 vCPUs (AMD EPYC).", "r²SCAN single points that test a closed shell against spin-polarised states, in our DFT code, 3 runs (81 to 271 atoms): 29 to 98 s each on 16 vCPUs (AMD EPYC)."]}